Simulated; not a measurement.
{"formula": "HgZn3Se4", "space_group": "Pmn2_1", "property": "point defect", "of": {"defect": "N on Se's site", "site": ["Se", "4b", 0.2364, 0.6579, 0.3583]}, "method": {"name": "r²SCAN+rVV10 supercell at one k-point, searched from several starting structures in PBEsol, corrected for its size, and set against HSE06's band edges", "program": "VASP 6.6.1, with our DFT code for the band edges and the permittivity, and pydefect 0.10.1 for the correction", "known_error": "Twenty-four acceptors' levels were 0.26 eV from measured ones on average, and mostly too deep; formation energies were 0.5 eV off for Schottky and Frenkel pairs, nearly all in halides, and a like calculation of neutral oxygen vacancies was 0.8 eV off."}, "notes": ["N₂ is taken as no richer than at 1000 K and 1 bar, and all else is at 0 K.", "Only the nearest neighbours are listed, so longer bonds may be left out.", "The remaining notes are on the crystal's structure and ground state.", "Without spin–orbit coupling, a narrow gap in r²SCAN+rVV10 of a compound of Sb, Te, Hg or Tl can be too wide as well as too narrow."], "structure": {"cell": {"a": 8.127, "b": 7.031, "c": 6.69}, "sites": [["Hg", "2a", 0, 0.1651, 0], ["Zn", "2a", 0, 0.8261, 0.4948], ["Zn", "4b", 0.2495, 0.3357, 0.4927], ["Se", "2a", 0, 0.161, 0.3953], ["Se", "2a", 0, 0.8109, 0.86], ["Se", "4b", 0.2364, 0.6579, 0.3583]], "relaxed_in": "r²SCAN+rVV10", "starting_structure": "a calculated one from the Alexandria database"}, "values": {"host_band_gap_eV": 1.69, "stable_charges": [0, -1], "transition_levels": [{"charges": "0/-1", "above_valence_band_eV": 0.06, "below_conduction_band_eV": 1.63, "kind": "shallow acceptor"}], "formation_energy_with_fermi_level_at_valence_band_top_eV": {"+1": 3.9, "0": 3.8, "-1": 3.86}, "formation_energy_with_fermi_level_in_mid_gap_eV": 3.02, "growth_for_these_energies": {"favours_the_defect": "most", "chemical_potentials_from_elements_at_0_K_eV": {"N": -1.03, "Se": -0.51}, "in_equilibrium_with": ["the phases into which the crystal would decompose, in its place", "elemental Hg", "N₂ gas at 1000 K and 1 bar", "solid HgSe from the Materials Project"]}}, "ground_state": {"method": "r²SCAN+rVV10", "program": "our DFT code", "energy_above_hull_meV_per_atom": 15, "magnetic_order": "none"}, "notes_on_the_results": {"notes": ["Charges from +1 to −1 were calculated, in a supercell of 48 atoms whose images lie 9.7 Å apart. There, at one mean-value k-point, away from Γ, VASP relaxed twelve defect structures with PBEsol, and then, with r²SCAN+rVV10, the best at each charge that the defect held. A relaxation stops, often at its first step in the second functional, once it is predicted to gain under 4 meV more in the first or 8 meV in the second, and that gain is counted. One that runs out of steps may have up to 50 meV left. The size correction (after Kumagai and Oba) uses a static permittivity of 10.9 to 11.7 by axis. Of three sites it is on the one that is lowest at a charge of −1, by 0.08 and 0.10 eV in PBEsol. Its other charges were started only there, and on another site its levels may differ.", "Aligned by the mean electrostatic potential, HSE06's valence-band top lies 0.30 eV below r²SCAN+rVV10's, and its conduction-band bottom 0.27 eV above r²SCAN+rVV10's, whose gap is 1.12 eV with the supercell's settings. These values leave out spin–orbit coupling, which narrows the ground state's gap by 0.10 eV. Unless it is said below, a deep level stays put while those edges move, so its depth changes by that edge's shift.", "The level (0/−1) is shallow: no deeper state of its hole was found by a search that began in PBEsol, and a hydrogen-like model with a calculated band mass of 0.57 free-electron masses binds it by roughly 0.062 eV. No positive state was found to be stable in the gap (though the crossing (+1/−1) lies only 0.02 eV inside the valence band).", "At a charge of −1, it has 3 Zn at 1.96 Å and 1 Hg at 2.22 Å, where Se had 3 Zn at 2.44 Å and 1 Hg at 2.65 Å.", "At a charge of +1 it or the atoms near it can rearrange, but the best such structure that was found misses being stable by 0.10 eV where it comes nearest: it has 3 Zn at 2.01 Å and 1 Se at 2.01 Å, where Se had 3 Zn at 2.44 Å and 1 Hg at 2.65 Å (of which 1 Hg is now 4.18 Å away), and lies 1.1 Å off the site, and one Se atom has moved 0.9 Å towards the defect's site.", "These energies put the crystal 15 meV per atom above its competing phases of other formulas, which is within the functional's error, so it is taken as level with them, which narrows the chemical potentials' range or fixes them."]}, "run_times": {"this_property": ["Our DFT code, r²SCAN single point, 2 runs (16 atoms): 26 s (36 k-points) and 62 s (96 k-points) on 4 vCPUs (Intel Xeon).", "Our DFT code, r²SCAN single point with band energies (16 atoms, 36 k-points, bands at 72 k-points): 19 s on 16 vCPUs (AMD EPYC).", "Our DFT code, r²SCAN single point with band energies, 2 runs (16 atoms): 12 s (36 k-points, bands at 5 k-points) and 51 s (54 k-points, bands at 4 k-points) on 4 vCPUs.", "Our DFT code, HSE06 single point (16 atoms, 54 k-points): 4.9 min on 16 vCPUs (AMD EPYC).", "Our DFT code, r²SCAN DFPT Γ-point phonons, permittivity and Born charges with their ground state (16 atoms, 72 k-points, 150-point k-mesh for the density and further k-points of its own for the field's response): 16 min on 4 vCPUs (Intel Xeon 6975P-C).", "pydefect, finite-size charge corrections, 11 runs: 1 to 2 s each on 4 vCPUs (AMD EPYC), summing to 21 s.", "Its runs, timed or not, include those on the perfect crystal, and any on an element, but not those behind its hull of competing phases."]}}